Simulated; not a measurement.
{"formula": "MgMn6SiO12", "space_group": "I4_1/acd", "property": "magnetic ground state among collinear orders", "method": {"name": "r²SCAN+U (U = 1.7 eV on Mn)", "program": "dft", "known_error": "On oxides and halides with a U in our tests, it told rightly whether a magnet has a net moment or is an antiferromagnet in 158 of 184, missed measured ordered moments by 0.3 μB on average, and gave an order to 10 of 11 that really have none. Its competing phases and elements may have used any of our builds. Put on one zero, their energies agreed within 0.13 meV per atom in nine of ten, but about one magnetic run in fifty ended in another state."}, "notes": ["The moments are spins alone, and a site's is that within a sphere whose radius is about 0.4 of its atom's shortest bond.", "A label such as Mn1 counts that element's sites, in the structure's order.", "In our tests on oxides, the gap in r²SCAN with a U missed measured ones by 0.5 eV on average, and was about as often too wide as too narrow."], "caution": "Some of these results are doubtful; see the notes after them.", "values": {"magnetic_order": "ferromagnetic", "kind_of_order_is_decided_in_this_method": true, "net_moment_μB_per_formula_unit": 24.0, "magnetisation_T": 1.35, "site_moments_μB": {"Mn1": 3.32, "Mn2": 3.43, "Mn3": 3.42, "O1": 0.09, "O3": -0.06}, "list_of_orders": [{"order": "parallel spins", "energy_meV_per_magnetic_atom": 0}, {"order": "spins opposed in half of the Mn1–Mn2 pairs at 3.10 Å, 1/4 of the Mn1–Mn3 pairs at 3.19 Å and 1/4 at 3.46 Å", "energy_meV_per_magnetic_atom": 20}, {"order": "spins opposed in none of the Mn1–Mn2 pairs at 3.10 Å, half of the Mn1–Mn3 pairs at 3.19 Å and half at 3.46 Å", "energy_meV_per_magnetic_atom": 27}, {"order": "spins opposed in all of the Mn1–Mn2 pairs at 3.10 Å, 1/4 of the Mn1–Mn3 pairs at 3.19 Å and 1/4 at 3.46 Å", "energy_meV_per_magnetic_atom": 38}]}, "structure": {"origin_choice": 2, "cell": {"a": 9.42, "c": 18.68}, "sites": [["Mg", "8b", 0, 0.25, 0.125], ["Mn", "16c", 0, 0, 0], ["Mn", "16e", 0.0353, 0, 0.25], ["Mn", "16f", 0.2301, 0.4801, 0.125], ["Si", "8a", 0, 0.25, 0.375], ["O", "32g", 0.0803, 0.1352, 0.9249], ["O", "32g", 0.1031, 0.1058, 0.6954], ["O", "32g", 0.1447, 0.0726, 0.0574]], "relaxed_in": "r²SCAN+U (U = 1.7 eV on Mn)", "starting_structure": "a guess, made by putting other elements into another crystal's structure, and relaxing or resizing it with learned potentials"}, "ground_state": {"method": "r²SCAN+U", "program": "dft", "energy_above_hull_meV_per_atom": 0}, "notes_on_the_results": {"notes": ["By their coarse meshes of k-points, the list's energies can be several meV off.", "This is the lowest state found from 13 collinear starts. The list's distances and energies, per Mn, are from rougher runs with fewer k-points, on the structure relaxed from parallel spins. With the two compared states relaxed and with the full k-points, the best other state lies 18.6 meV per Mn higher. The gap depends on the magnetic order: on the k-points of the final runs in r²SCAN+U, an order with opposed spins at +18.6 meV per Mn has a gap about 0.4 eV wider than the given order's. The list leaves out further states, from +31 up.", "The electrons with a U may settle in several states, and this is the lowest that a search found in this cell."]}}